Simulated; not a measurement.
{"formula": "ZrPtZn3", "space_group": "P2_1/m", "property": "optical response and colour of a metal", "method": {"name": "r²SCAN", "program": "dft", "known_error": "In our tests on 21 metals, its reflectance near 633 nm missed the measured one by 4 percentage points in the median, but by 19 to 28 in copper, TiN and AuAl₂, and in an earlier test by 38 in VN."}, "notes": ["The spectrum is that of independent particles, without local fields or spin–orbit coupling. The free electrons' damping isn't calculated, but taken as 0.1 eV. The transitions between bands are smeared by 0.1 eV, and their lifetimes, which would smooth peaks and dips, are left out.", "A reflectance is a flat surface's at normal incidence, and the colour is that of its mirror reflection in daylight. They and ε are means over polarisations. The film is free-standing and has that mean ε, and the sunlight is AM1.5G. The sphere is far smaller than the wavelength, and a value for a range is a mean over photon energy.", "The lowest plasmon is taken as the first energy at which ε₁ rises through zero with an ε₂ under 2, or under 5 if that zero is sharp. The strongest peak of energy loss can lie far higher. Over 8 eV ε₁ often grazes zero, so the plasmon can be many eV wide, and another zero could have counted. Its energy hasn't been tested against measurement."], "values": {"unscreened_plasma_energy_of_free_electrons_eV": 4.11, "least_unscreened_plasma_energy_over_polarisations_eV": 3.55, "polarisation_of_plasmon_and_onset": "in the direction in which the crystal conducts best", "lowest_plasmon_eV": 14.47, "interband_onset_eV": null, "reflectance_percent": {"450 nm": 47, "550 nm": 51, "633 nm": 54, "650 nm": 54}, "permittivity_at_633_nm": {"ε1": -0.46, "ε2": 20}, "interband_ε2": {"0.5 eV": 67, "0.75 eV": 43, "1 eV": 28, "1.25 eV": 24, "1.5 eV": 21, "2 eV": 19, "3 eV": 14, "5 eV": 9.7}, "plasmonic_quality_−ε1/ε2_at_633_nm": 0.02, "colour_CIELAB": {"L*": 77, "a*": 2, "b*": 4, "C*": 5}, "sunlight_absorbed_by_an_opaque_piece_percent": 43, "daylight_through_a_10_nm_film_percent": 26, "width_of_hyperbolic_range_eV": 0.0, "absorption_of_a_small_sphere_in_water_um2_per_um3": {"400 to 700 nm": 16, "700 to 1350 nm": 6.0}, "mean_interband_ε2_from_800_to_2500_nm": 34}, "structure": {"cell": {"a": 5.911, "b": 4.089, "c": 6.777, "beta": 106.15}, "sites": [["Zr", "2e", 0.1729, 0.25, 0.2198], ["Pt", "2e", 0.8148, 0.25, 0.4522], ["Zn", "2e", 0.1548, 0.25, 0.7929], ["Zn", "2e", 0.4843, 0.25, 0.6339], ["Zn", "2e", 0.6439, 0.25, 0.0305]], "relaxed_in": "r²SCAN", "starting_structure": "a calculated one from the Alexandria database"}, "ground_state": {"method": "r²SCAN", "program": "dft", "energy_above_hull_meV_per_atom": 82, "magnetic_order": "none"}, "notes_on_the_results": {"notes": ["The free electrons' plasma energy is 4.11 eV (4.9 along b, 3.7 at 21° from a and 3.5 at 38° from c). The plasmon is given for light polarised in the direction in which the crystal conducts best. That polarisation's ε₁ first rises through zero at 1.68 eV, but with an ε₂ of 21 that is too damped to count as a plasmon. The lowest zero that is sharp, or has little loss, is the plasmon at 14.47 eV.", "For light polarised in the direction in which the crystal conducts best, the ε₂ of the transitions between bands is already over 1 at 0.3 eV, the lowest energy that is looked at, so no onset is given. A clear window, in which it stays under 1 just above the plasmon, is looked for only where the plasmon lies under 5 eV.", "At 633 nm, by axis, ε is −2.1 + 21i along b, −1.9 + 17i at 21° from c and 2.7 + 22i at 37° from a. Depending on the polarisation, the reflectance runs from 51 to 56%, a contrast of 6 points by the unrounded values.", "The absorption of a small sphere of it in water has no strong, clear peak between 0.5 and 5 eV, but rises to 54 μm² per μm³ by 5 eV. The sphere's plasmon needs ε₁ near −3.5 and a small ε₂.", "From 1.12 eV to 4.44 eV, ε₁ is negative for one polarisation and positive for another. But to count as hyperbolic it has to be larger in size than ε₂ in both, and no such range is 0.05 eV wide. Within that stretch it comes nearest at 3.16 eV, where ε is −3.2 + 14i perpendicular to the bc plane and 3.9 + 12i along c."]}, "run_times": {"this_property": ["r²SCAN single point with independent-particle optics (10 atoms, 420 k-points, 210-point k-mesh for the optics, 136 bands, k·p interpolation between the k-points): 35 s on 16 vCPUs (AMD EPYC)."]}}